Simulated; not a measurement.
{"property": "how strain changes a hop's barrier", "host": "wurtzite ZnO", "formula": "ZnO", "defect": "an interstitial Hf", "symbol": "Hf_i", "method": "Plane-wave PAW DFT, in a supercell of 140 sites with one k-point away from Γ, Gaussian smearing of 0.01 eV and no symmetry, at 0 K and without vibrations, dispersion or spin–orbit coupling. The starts are the lowest form and the highest saddle of the lowest path for long-range travel that a search with elastic bands had found in r²SCAN, without strain and with an older build. r²SCAN relaxed the atoms to 0.005 eV/Å without strain, and to 0.01 at each strain of the series. The saddle, to twice those forces, came from a minimum-mode search that tested its curvature and order once but not its ends, and was mostly followed by relaxations across that mode and our own Newton steps along it. HSE06 and PBEsol each moved the atoms again, without strain. Each method has its own lattice and elastic constants, and its cutoff's middle is 570 eV in r²SCAN, 510 eV in HSE06 and 510 eV in PBEsol. Each relaxed cell was searched for lower electronic states. A strained one starts from the unstrained structure and magnetic order, so another form may come lower under strain. Dipoles come from the stress less the perfect supercell's, averaged over the defect's own symmetry. Charged formation energies have Kumagai and Oba's correction, with r²SCAN's static permittivity and its slope in the strain. Their dipoles take the band edge's own slope, in place of the program's estimated offset. A barrier is a plain difference of energies.", "known_error": "This kind missed its check against measurements. The main methods missed five measured migration volumes, all small, by 93% of their mean size on average. Only one was in a host with a gap, germanium, where r²SCAN has the right sign but over twice the size. No saddle's anisotropy was checked. A migration volume can depend on the supercell's size, mostly in oxides and Ge. In r²SCAN a larger supercell changed 13 of 77 migration volumes by over 10% and 0.5 Å³, with a median of 19% among those. Ten of them were among the 32 in oxides, and two among the five in Ge.", "definitions": "Strain and stress are positive in tension. The conventional cell's a lies along x and its b in the plane of x and y, and tensors are listed as xx, yy, zz, yz, xz and xy. The elastic dipole is minus the formation energy's slope in the strain, with the atoms' chemical potentials fixed. The relaxation volume is that energy's slope in the pressure, where 1 Å³ is 6.24 meV/GPa. It's the crystal's change of volume at a fixed number of sites. An atom's listed neighbours are only its nearest, and may leave out bonds that are over about a tenth longer. A charged defect's values depend on where its electrons go, and have the Fermi level tied to the valence band's top unless they name the conduction band. Where a strain splits either edge, dipoles and slopes take its mean. The barrier is the saddle's energy over the lowest form's, which needn't lie beside it, and leaves out the defect's formation. The migration dipole is the saddle's less the mean over the lowest form's orientations, and a positive migration volume means that pressure raises the barrier. Under biaxial strain the crystal is a film on the named plane with a free face, and under uniaxial stress a bar along the named direction with free sides, both by linear elasticity. Slopes are for the printed orientation under each equivalent plane or direction. The series takes at each sign the one that lowers the energy most, as if the defect could turn, and does so for the form and the saddle separately, so it gives the easiest copy of this hop, which needn't be enough for long-range travel. The barrier's slopes hold only while a strain splits the lowest form's orientations by less than kT.", "notes": ["In its lowest form the added Hf has taken a site of Zn, and the lattice nearby has made room for the Zn that it ousted.", "This charge needn't be the stable one at a given Fermi level.", "Without strain, one such path runs only within one plane, or any equivalent one, and the search found none as low that spreads further.", "At a biaxial strain of -2% in r²SCAN, the saddle may have changed its form, as an atom moved 0.35 Å."], "host_crystal": {"space_group": "P6_3mc", "a_b_c_Å": {"r²SCAN": [3.236, 3.236, 5.211], "HSE06": [3.249, 3.249, 5.221], "PBEsol": [3.23, 3.23, 5.213]}, "volume_per_atom_Å3": {"r²SCAN": 11.81, "HSE06": 11.94, "PBEsol": 11.77}, "bulk_modulus_GPa": {"r²SCAN": 150, "HSE06": 145, "PBEsol": 145}, "elastic_constants_in_r²SCAN_GPa": {"C11": 210, "C12": 130, "C13": 113, "C33": 222, "C44": 38, "C66": 40}, "band_gap_eV": {"r²SCAN": 1.26, "HSE06": 2.52, "PBEsol": 0.72}, "gap_under_pressure_meV_per_GPa": {"r²SCAN": 10.3, "HSE06": 16.1, "PBEsol": 9.9}}, "lowest_form": {"charge": 4, "net_spin_μB": 0, "structure_in_r²SCAN": {"point_group_within_0.1_Å": "m", "in_words": "One Hf has 4 O at 1.99 to 2.06 Å and 1 O at 2.23 Å, and lies 0.30 Å from a site of Zn, which in the perfect crystal has 4 neighbours at a mean 1.97 Å. One Zn lies between the sites, with 1 O at 1.94 Å, 4 O at 2.10 to 2.23 Å and 3 Zn at 2.50 to 2.57 Å. One Zn lies between the sites, with 4 O at 1.88 to 2.04 Å and 1 Zn at 2.57 Å. A site of Zn, which in the perfect crystal has 4 neighbours at a mean 1.97 Å, is empty, with 3 O at 1.87 to 1.89 Å and 1 O at 2.22 Å from its middle. The host's other largest moves are O by 0.70 Å, Zn by 0.70 Å and Zn by 0.30 Å.", "nearest_atoms_Å": ["Zn -1.43 0.83 0.27", "Zn 0.15 -0.08 -1.53", "Hf 1.44 -0.83 1.78", "O -1.74 -0.72 -1.11", "O 1.48 -0.86 -0.45", "O -0.24 1.87 -1.11", "O -0.28 0.16 1.69", "O 3.16 0.13 1.53", "O 1.47 -2.80 1.51", "O -0.12 0.07 -3.53", "O 1.46 -0.84 3.84", "O -3.27 0.13 1.32", "O -1.75 2.77 1.33", "Zn -1.86 3.11 -0.68", "Zn -3.61 0.05 -0.70", "Zn -0.12 2.16 2.30", "Zn 1.57 -0.90 -3.81"]}, "Bader_charges_and_volumes_in_r²SCAN": "Hf +2.65 e and 11.3 Å³; Zn +1.28 e and 8.8 Å³; Zn +1.26 e and 10.5 Å³; the perfect host's O -1.29 e and 13.1 Å³; the perfect host's Zn +1.29 e and 10.5 Å³", "elastic_dipole_eV": {"r²SCAN": [33.1, 32.2, 22.8, -1.0, 1.7, -0.8], "HSE06": [31.6, 30.7, 20.8, -0.9, 1.6, -0.8], "PBEsol": [32.2, 31.2, 22.2, -0.9, 1.5, -0.8]}, "relaxation_volume_Å3": {"r²SCAN": 31.2, "HSE06": 30.4, "PBEsol": 31.4}, "relaxation_volume_with_the_Fermi_level_at_the_conduction_band_Å3": {"r²SCAN": 37.8, "HSE06": 40.7, "PBEsol": 37.7}}, "saddle": {"charge": 4, "net_spin_μB": 0, "structure_in_r²SCAN": {"point_group_within_0.1_Å": "1", "in_words": "One Hf lies between the sites, with 3 O at 1.95 to 2.00 Å, 1 O at 2.17 Å and 1 Zn at 2.78 Å. One Zn lies between the sites, with 3 O at 1.85 to 1.97 Å, 1 O at 2.17 Å and 2 Zn at 2.53 to 2.66 Å. One Zn lies between the sites, with 5 O at 1.95 to 2.21 Å and 3 Zn at 2.48 to 2.55 Å. A site of Zn, which in the perfect crystal has 4 neighbours at a mean 1.97 Å, is empty, with 2 O at 1.88 to 1.91 Å and 2 O at 2.14 to 2.22 Å from its middle. A site of Zn, which in the perfect crystal has 4 neighbours at a mean 1.97 Å, is empty, with 1 O at 1.67 Å and 3 O at 2.01 to 2.17 Å from its middle. The host's other largest moves are O by 0.67 Å, O by 0.34 Å, Zn by 0.32 Å and Zn by 0.32 Å.", "nearest_atoms_Å": ["Hf -0.89 0.65 1.96", "Zn -0.25 -0.91 -2.05", "Zn 1.22 -0.02 -0.21", "O 1.35 1.76 0.81", "O -1.83 -1.86 -1.91", "O 1.57 -1.59 -1.72", "O 0.03 1.02 -1.74", "O 0.03 1.07 3.62", "O -0.06 -0.89 0.98", "O -1.72 2.01 0.78", "O 3.02 -0.78 0.73", "O -2.71 0.93 3.11", "O -0.09 -0.81 -4.21", "Zn 1.61 2.21 -1.22", "Zn 3.40 -0.79 -1.29", "Zn -1.85 -1.85 -3.95", "Zn -3.56 1.10 1.32", "Zn -1.75 -2.01 1.34"]}, "Bader_charges_and_volumes_in_r²SCAN": "Hf +2.60 e and 11.1 Å³; Zn +1.25 e and 10.3 Å³; Zn +1.26 e and 8.9 Å³", "elastic_dipole_eV": {"r²SCAN": [28.6, 30.8, 27.0, 1.0, 3.7, -1.2], "HSE06": [28.8, 30.8, 26.0, 0.9, 3.3, -1.3], "PBEsol": [28.2, 30.0, 26.2, 0.9, 3.4, -1.1]}, "relaxation_volume_Å3": {"r²SCAN": 30.7, "HSE06": 31.4, "PBEsol": 31.0}, "relaxation_volume_with_the_Fermi_level_at_the_conduction_band_Å3": {"r²SCAN": 37.3, "HSE06": 41.8, "PBEsol": 37.3}}, "hop": {"largest_moves_between_its_ends": "Zn by (-0.1, -3.4, -0.8) Å, Hf by (1.6, 0.9, -1.3) Å and Zn by (-0.2, 0.1, 1.2) Å", "barrier_eV": {"r²SCAN": 1.96, "HSE06": 2.05, "PBEsol": 1.8}, "migration_dipole_eV": {"r²SCAN": [-4.0, -1.8, 4.3, 1.0, 3.7, -1.2], "HSE06": [-2.4, -0.3, 5.2, 0.9, 3.3, -1.3], "PBEsol": [-3.4, -1.6, 4.0, 0.9, 3.4, -1.1]}, "migration_volume_Å3": {"r²SCAN": -0.5, "HSE06": 1.1, "PBEsol": -0.3}, "slopes_of_the_barrier": {"meV_per_%_of_biaxial_strain": {"(0 0 1)": {"r²SCAN": 102, "HSE06": 77, "PBEsol": 91}}, "meV_per_%_of_strain_under_uniaxial_stress": {"[1 0 0]": {"r²SCAN": 43, "HSE06": 36, "PBEsol": 37}, "[1 1 0]": {"r²SCAN": 34, "HSE06": 31, "PBEsol": 31}, "[0 1 0]": {"r²SCAN": 3, "HSE06": -2, "PBEsol": 4}}}, "classical_rates_with_an_assumed_prefactor_of_1e13_per_s": {"at_400_°C": {"log10_of_hops_per_s": {"r²SCAN": -1.7, "HSE06": -2.4, "PBEsol": -0.5}, "factor_at_1_GPa_of_pressure": {"r²SCAN": 1.1, "HSE06": 0.89, "PBEsol": 1.0}, "range_of_the_methods_in_decades": 1.9}}}, "agreement_of_the_methods": "Each of the defect's volumes and slopes has 3 methods. Of the 8 that aren't close to zero, they differ on the sign of 1 (the migration volume), and their range is a median 10% of the largest size.", "series_in_r²SCAN": {"hydrostatic_pressure": {"volume_change_%": [-1.5, 0.0, 1.5], "pressure_GPa": [2.33, 0.0, -2.17], "lowest_form": {"mean_distance_from_Hf_to_its_4_nearest_O_Å": [2.001, 2.006, 2.011]}, "saddle": {"mean_distance_from_Hf_to_its_4_nearest_O_Å": [2.045, 2.024, 2.018]}, "barrier_eV": [1.938, 1.96, 1.956]}, "biaxial_strain_on_(0 0 1)": {"strain_%": [-2.0, -1.0, 0.0, 1.0, 2.0], "stress_GPa": [-4.6, -2.27, 0.0, 2.19, 4.27], "volume_change_per_unit_strain": 0.98, "lowest_form": {"mean_distance_from_Hf_to_its_4_nearest_O_Å": [1.997, 2.001, 2.006, 2.011, 2.016]}, "saddle": {"mean_distance_from_Hf_to_its_4_nearest_O_Å": [2.076, 2.045, 2.024, 2.017, 2.012]}, "barrier_eV": [1.676, 1.842, 1.96, 2.049, 2.113]}, "uniaxial_stress_along_[1 0 0]_unless_another_is_named": {"strain_%": [-1.0, 0.0, 1.0], "stress_GPa": [-1.21, 0.0, 1.18], "volume_change_per_unit_strain": 0.26, "lowest_form": {"direction": ["[1 1 0]", null, "[1 0 0]"], "mean_distance_from_Hf_to_its_4_nearest_O_Å": [2.005, 2.006, 2.007]}, "saddle": {"direction": ["[1 0 0]", null, "[0 1 0]"], "mean_distance_from_Hf_to_its_4_nearest_O_Å": [2.028, 2.024, 2.024]}, "barrier_eV": [1.927, 1.96, 1.966]}}, "run_times": ["r²SCAN relaxation and search for lower states of the perfect supercell, in the DFT code (140 atoms): 112 s on 8 vCPUs (AMD EPYC).", "r²SCAN relaxation and search for lower states, in the DFT code (141 atoms): 148 s on 8 vCPUs (AMD EPYC).", "r²SCAN relaxations and searches for lower states under strain of the perfect supercell, in the DFT code, 5 runs (140 atoms): 156 to 310 s each on 8 vCPUs (AMD EPYC).", "r²SCAN relaxations and searches for lower states under strain, in the DFT code (141 atoms): 3,961 s on 8 vCPUs (Intel Xeon).", "r²SCAN saddle search and search for lower states, in the DFT code (141 atoms): 457 s on 8 vCPUs (AMD EPYC).", "r²SCAN saddle searches and searches for lower states under strain, in the DFT code (141 atoms): 1,518 s on 8 vCPUs (AMD EPYC).", "HSE06 relaxation and search for lower states of the perfect supercell, in the DFT code (140 atoms): 24 s on one H200.", "HSE06 relaxation and search for lower states, in the DFT code (141 atoms): 1,263 s on 16 vCPUs (AMD EPYC 9755).", "HSE06 saddle search and search for lower states, in the DFT code (141 atoms): 816 s on 16 vCPUs (AMD EPYC).", "PBEsol relaxation and search for lower states of the perfect supercell, in the DFT code (140 atoms): 54 s on 8 vCPUs (AMD EPYC).", "PBEsol relaxation and search for lower states, in the DFT code (141 atoms): 85 s on 8 vCPUs (AMD EPYC).", "PBEsol saddle search and search for lower states, in the DFT code (141 atoms): 89 s on 8 vCPUs (AMD EPYC)."]}